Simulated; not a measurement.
{"formula": "Sr3Fe2GeO9", "space_group": "P-3m1", "property": "orbital make-up of the electronic states", "method": {"name": "r²SCAN+U (U = 2.5 eV on Fe), with Löwdin's projections of the states", "program": "our DFT code", "known_error": "In our tests on eleven compounds of Cr to Ni, VASP's U, which acts on other orbitals than our DFT code's, gave the d states 1 to 9 points more of the valence edge, in one made the lowest empty state another band's, and moved the d states' centre up by up to 0.4 eV and the anion's p down by up to 0.6 in the five where those were compared, while another choice of orbitals often changes a share by 10 to 60% of itself."}, "notes": ["Our DFT code projects the states on free atoms' orbitals, made orthogonal by Löwdin's method, and our own script averages over energy, so counts and shares are approximate.", "A shell's centre is the mean energy of the middle 80% of its filled states, over all its element's atoms, and its marks are the means around their 10% and 90% points. Its count includes its share of the bonds, so a formally empty shell has one too.", "What a shell has below the lowest energy that is counted, as in the 2s bands of N, O and F, is left out, so its count can be short.", "Energies are from the Fermi level, and states are counted down to −12 eV, or −17 for Ge 4s. A shell may have gaps between its marks, so its centre is a mean and needn't be a level. Weight in a distant band can pull a mark far out, and the centre too.", "The U lowers the filled states of the shell that it acts on and raises the empty ones, so these figures depend on its size.", "Densities of states are of both spins, and are converged to about 5%, except beside narrow peaks and in dips. Those at the Fermi level are averaged over about 0.1 eV, so beside a steep edge they take in its tail.", "The rest of the states lies in shells that aren't named, such as most elements' outer s, or in no orbital, as between the atoms. Most metals' empty p shells aren't projected on, so their neighbours' counts and shares take in part of that weight.", "The empty d shell of Sr is projected on for the shares, and not for the counts.", "The d shell of Sr is wide enough to take in part of the neighbours' states, so its weight at the Fermi level can be too high.", "The remaining notes are on the crystal's structure and ground state.", "r²SCAN+U can choose the wrong magnetic order, or give one to a crystal that really has none."], "caution": "The crystal's structure or ground state is in some doubt; see the notes after the results.", "structure": {"cell": {"a": 5.436, "c": 6.646}, "sites": [["Sr", "1a", 0, 0, 0], ["Sr", "2d", "1/3", "2/3", 0.3337], ["Fe", "2d", "1/3", "2/3", 0.8305], ["Ge", "1b", 0, 0, 0.5], ["O", "3e", 0.5, 0, 0], ["O", "6i", 0.1643, 0.8357, 0.6641]], "relaxed_in": "r²SCAN+U (U = 2.5 eV on Fe)", "starting_structure": "a calculated one from the Alexandria database"}, "values": {"filled_shells": {"Fe 3d": {"electrons_per_atom": 5.6, "centre_eV": -5.85, "lower_mark_eV": -7.1, "upper_mark_eV": -2.2}, "Ge 4s": {"electrons_per_atom": 0.5, "centre_eV": -8.08, "lower_mark_eV": -8.6, "upper_mark_eV": -4.9}, "Ge 4p": {"electrons_per_atom": 0.9, "centre_eV": -4.9, "lower_mark_eV": -6.5, "upper_mark_eV": -2.1}, "O 2p": {"electrons_per_atom": 5.1, "centre_eV": -2.39, "lower_mark_eV": -5.6, "upper_mark_eV": -0.6}}, "states_at_the_fermi_level_per_eV_per_atom": 0.18, "mean_states_per_eV_per_atom_in_ranges_from_the_fermi_level": {"−1.5 to 0 eV": 0.78, "−0.3 to 0 eV": 0.34, "0 to 0.3 eV": 0.09, "0 to 1.5 eV": 0.089}, "shares_at_the_fermi_level_percent": {"O 2p": 91, "Fe 3d": 6, "Sr 4d": 1, "the rest": 2}, "states_at_the_fermi_level_per_eV_per_atom_of_its_element": {"Sr 4d": 0.01, "Fe 3d": 0.076, "Ge 4s": 0.004, "Ge 4p": 0.008, "O 2p": 0.27}}, "ground_state": {"method": "r²SCAN+U", "program": "our DFT code", "energy_above_hull_meV_per_atom": 34, "magnetic_order": "ferromagnetic"}, "notes_on_the_results": {"notes": ["Within 1.5 eV of the Fermi level the density of states, per eV and atom and averaged over about 0.1 eV, is highest (1.04) at −1.15 eV. Within 1.5 eV of the Fermi level it is lowest (0.038) at the upper end of that range.", "The remaining notes are on the crystal's structure and ground state.", "The electrons with a U may settle in several states, and this is the lowest that a search found in this cell.", "The crystal comes out as a metal with its U, which suits insulators: a U favours moments, and an order of charges or orbitals that would open a gap can be missed."]}, "run_times": {"this_property": ["Our DFT code, r²SCAN+U single point with density of states, 4 runs (15 atoms, 1,960-point k-mesh for the density of states, spin-polarised): from 58 s to 92 s (both of those: 1,152 k-points) on 16 vCPUs (AMD EPYC), summing to 5.0 min.", "Of these, the runs added for the analysis of the shells (methods run: r²SCAN+U) used 37 vCPU-minutes.", "Of these, the runs added for the analysis of the Fermi level (methods run: r²SCAN+U) used 42 vCPU-minutes.", "A calculation may also rest on runs that weren't added for it."]}}